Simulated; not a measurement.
{"material": "amorphous Hf₁O₁.₇₁N₀.₁₉ on 4H-SiC", "family": "amorphous insulators on GaN and silicon carbide", "design": {"channel": "4H-SiC", "host": "Hf", "guest": null, "share": 0.2, "nitrogen": 0.1}, "what": "one periodic stack of amorphous Hf₁O₁.₇₁N₀.₁₉ and 4H-SiC(0001), with two interfaces", "formula": "Hf33C120H24N8O66Si120", "method": "Quenched from the melt with the learned potential PET-MAD, and partly relaxed in r²SCAN with the channel's inner planes held. The barriers use this stack's line-up, HSE06 edges for the channel, and dielectric-dependent PBE0 edges for the vibrating glass. The channel is two mirrored halves, whose backs are capped with hydrogen and face each other across a gap.", "check_against_measurements": {"summary": "Barriers for holes were compared with 18 photoemission values from three groups, mostly of simple oxides on GaN. A change of insulator within one group's values was 0.63 eV off, against 1.03 eV for predicting no change, but among the metal oxides alone it was hardly better than predicting no change. Barriers for electrons failed the same check (1.6 eV off, no better than no change), and oxynitrides, the interface's own dipole and the other properties are unchecked.", "properties": {"barrier for holes": {"bar": "missed, with an error in a change of 0.63 eV, where 0.5 was allowed and predicting no change gives 1.03", "least_change_taken_as_resolved": "0.65 eV"}}, "failed": {"barrier for electrons": "an error in a change of 1.63 eV, against a bar of 0.50 and 1.60 for predicting no change"}}, "known_limit": "Against 12 measured cases on GaN and SiC, ten of this method's conduction edges were within about 0.8 eV, as often high as low. MgO's was about 3 eV too low, and that of an oxide of Al and Ti 1.5 eV too high. So a change in the barrier for electrons between insulators was no better than predicting none.", "caveats": ["By our own rule, a cell is partly crystallised if its cations' strongest Bragg peak is over half a perfect crystal's. Glassy ones have 0.15 to 0.4 of it, and some lie between.", "The hybrid's gaps of these glasses can miss those of real films by about 2 eV either way. Silica's is 9.9 eV against a measured 8.9 (Afanas'ev and Stesmans, 2000), and MgO's barriers on GaN are 2.3 eV for holes and 0.1 for electrons, against a measured 1.2 and 2.8 (Supardan and colleagues, 2019)."], "against_photoemission": "This very pair wasn't compared. In the check's HfO₂ on 4H-SiC, the insulator's conduction edge over the channel's valence edge is 0.23 eV above one group's measured value, and the barrier for holes is 0.57 eV above one group's measured value. Nitrogen moves the valence edge, and this design may miss by another amount.", "quench_ps": 13.8, "partly_crystallised": false, "strongest_bragg_peak_of_the_cations": 0.277, "barriers_ev": {"electrons": 0.572, "holes": 1.585}, "r2scan_gap_at_one_k_point_ev": 2.818, "largest_force_left_ev_angstrom": 0.934, "structure_from_learned_potential": {"lattice_angstrom": [[9.228, 5.328, 0.0], [-9.228, 5.328, 0.0], [0.0, 0.0, 43.766]], "sites_fractional": [["Si", 0.9975, 0.5043, 0.6251], ["Si", 0.1666, 0.8379, 0.6257], ["Si", 0.9968, 0.0028, 0.6257], ["Si", 0.1663, 0.3434, 0.6282], ["Si", 0.3335, 0.6722, 0.6273], ["Si", 0.3295, 0.1697, 0.6251], ["Si", 0.4991, 0.5052, 0.6267], ["Si", 0.6633, 0.8399, 0.6287], ["Si", 0.4976, 0.0048, 0.6258], ["Si", 0.6595, 0.3346, 0.6265], ["Si", 0.832, 0.67, 0.6264], ["Si", 0.8326, 0.1702, 0.6253], ["C", 0.1664, 0.6697, 0.6122], ["C", 0.3321, 0.0036, 0.6111], ["C", 0.1628, 0.1726, 0.613], ["C", 0.3328, 0.5056, 0.6125], ["C", 0.4983, 0.8372, 0.6126], ["C", 0.4966, 0.3376, 0.6115], ["C", 0.6658, 0.6731, 0.6131], ["C", 0.8302, 0.0023, 0.6122], ["C", 0.6654, 0.1695, 0.6118], ["C", 0.8295, 0.5017, 0.612], ["C", 0.9992, 0.8372, 0.6114], ["C", 0.9989, 0.3372, 0.6118], ["Si", 0.1669, 0.6671, 0.5688], ["Si", 0.3332, 0.0004, 0.5684], ["Si", 0.1659, 0.1681, 0.5691], ["Si", 0.3331, 0.5009, 0.5691], ["Si", 0.4998, 0.8336, 0.5691], ["Si", 0.4996, 0.3343, 0.5686], ["Si", 0.6665, 0.6682, 0.5693], ["Si", 0.8323, 0.9998, 0.5688], ["Si", 0.6664, 0.1671, 0.5686], ["Si", 0.8325, 0.5002, 0.5688], ["Si", 0.9999, 0.834, 0.5686], ["Si", 0.0, 0.3338, 0.5687], ["C", 0.1667, 0.5, 0.5544], ["C", 0.3333, 0.8333, 0.5544], ["C", 0.1667, 1.0, 0.5544], ["C", 0.3333, 0.3333, 0.5544], ["C", 0.5, 0.6667, 0.5544], ["C", 0.5, 0.1667, 0.5544], ["C", 0.6667, 0.5, 0.5544], ["C", 0.8333, 0.8333, 0.5544], ["C", 0.6667, 1.0, 0.5544], ["C", 0.8333, 0.3333, 0.5544], ["C", 0.0, 0.6667, 0.5544], ["C", 0.0, 0.1667, 0.5544], ["Si", 0.1667, 0.5, 0.5111], ["Si", 0.3333, 0.8333, 0.5111], ["Si", 0.1667, 1.0, 0.5111], ["Si", 0.3333, 0.3333, 0.5111], ["Si", 0.5, 0.6667, 0.5111], ["Si", 0.5, 0.1667, 0.5111], ["Si", 0.6667, 0.5, 0.5111], ["Si", 0.8333, 0.8333, 0.5111], ["Si", 0.6667, 1.0, 0.5111], ["Si", 0.8333, 0.3333, 0.5111], ["Si", 0.0, 0.6667, 0.5111], ["Si", 0.0, 0.1667, 0.5111], ["C", 0.1667, 0.6667, 0.4967], ["C", 0.3333, 0.0, 0.4967], ["C", 0.1667, 0.1667, 0.4967], ["C", 0.3333, 0.5, 0.4967], ["C", 0.5, 0.8333, 0.4967], ["C", 0.5, 0.3333, 0.4967], ["C", 0.6667, 0.6667, 0.4967], ["C", 0.8333, 0.0, 0.4967], ["C", 0.6667, 0.1667, 0.4967], ["C", 0.8333, 0.5, 0.4967], ["C", 0.0, 0.8333, 0.4967], ["C", 0.0, 0.3333, 0.4967], ["Si", 0.1667, 0.6667, 0.4536], ["Si", 0.3333, 0.0, 0.4536], ["Si", 0.1667, 0.1667, 0.4536], ["Si", 0.3333, 0.5, 0.4536], ["Si", 0.5, 0.8333, 0.4536], ["Si", 0.5, 0.3333, 0.4536], ["Si", 0.6667, 0.6667, 0.4536], ["Si", 0.8333, 0.0, 0.4536], ["Si", 0.6667, 0.1667, 0.4536], ["Si", 0.8333, 0.5, 0.4536], ["Si", 0.0, 0.8333, 0.4536], ["Si", 0.0, 0.3333, 0.4536], ["C", 1.0, 0.5, 0.4393], ["C", 0.1667, 0.8333, 0.4393], ["C", 0.0, 0.0, 0.4393], ["C", 0.1667, 0.3333, 0.4393], ["C", 0.3333, 0.6667, 0.4393], ["C", 0.3333, 0.1667, 0.4393], ["C", 0.5, 0.5, 0.4393], ["C", 0.6667, 0.8333, 0.4393], ["C", 0.5, 1.0, 0.4393], ["C", 0.6667, 0.3333, 0.4393], ["C", 0.8333, 0.6667, 0.4393], ["C", 0.8333, 0.1667, 0.4393], ["Si", 1.0, 0.5, 0.396], ["Si", 0.1667, 0.8333, 0.396], ["Si", 0.0, 0.0, 0.396], ["Si", 0.1667, 0.3333, 0.396], ["Si", 0.3333, 0.6667, 0.396], ["Si", 0.3333, 0.1667, 0.396], ["Si", 0.5, 0.5, 0.396], ["Si", 0.6667, 0.8333, 0.396], ["Si", 0.5, 1.0, 0.396], ["Si", 0.6667, 0.3333, 0.396], ["Si", 0.8333, 0.6667, 0.396], ["Si", 0.8333, 0.1667, 0.396], ["C", 0.1667, 0.6667, 0.3816], ["C", 0.3333, 0.0, 0.3816], ["C", 0.1667, 0.1667, 0.3816], ["C", 0.3333, 0.5, 0.3816], ["C", 0.5, 0.8333, 0.3816], ["C", 0.5, 0.3333, 0.3816], ["C", 0.6667, 0.6667, 0.3816], ["C", 0.8333, 0.0, 0.3816], ["C", 0.6667, 0.1667, 0.3816], ["C", 0.8333, 0.5, 0.3816], ["C", 0.0, 0.8333, 0.3816], ["C", 0.0, 0.3333, 0.3816], ["H", 0.1667, 0.6667, 0.3572], ["H", 0.3333, 0.0, 0.3572], ["H", 0.1667, 0.1667, 0.3572], ["H", 0.3333, 0.5, 0.3572], ["H", 0.5, 0.8333, 0.3572], ["H", 0.5, 0.3333, 0.3572], ["H", 0.6667, 0.6667, 0.3572], ["H", 0.8333, 0.0, 0.3572], ["H", 0.6667, 0.1667, 0.3572], ["H", 0.8333, 0.5, 0.3572], ["H", 0.0, 0.8333, 0.3572], ["H", 0.0, 0.3333, 0.3572], ["Si", 0.001, 0.5, 0.9998], ["Si", 0.1716, 0.8382, 0.9995], ["Si", 0.9989, 0.9994, 0.9996], ["Si", 0.1735, 0.3382, 0.9996], ["Si", 0.3382, 0.6663, 0.9982], ["Si", 0.3362, 0.1674, 0.9997], ["Si", 0.5053, 0.5004, 0.0004], ["Si", 0.668, 0.8343, 0.0002], ["Si", 0.4998, 0.999, 0.0001], ["Si", 0.669, 0.3332, 1.0], ["Si", 0.8374, 0.6668, 0.0003], ["Si", 0.8393, 0.1688, 0.0005], ["C", 0.1696, 0.6681, 0.0123], ["C", 0.3349, 0.0013, 0.015], ["C", 0.1675, 0.1676, 0.0129], ["C", 0.3379, 0.5013, 0.0145], ["C", 0.5009, 0.8329, 0.014], ["C", 0.5026, 0.333, 0.0143], ["C", 0.6713, 0.6683, 0.0139], ["C", 0.8352, 0.0011, 0.0146], ["C", 0.6699, 0.1665, 0.0135], ["C", 0.8358, 0.5005, 0.0145], ["C", 0.0028, 0.8346, 0.0139], ["C", 0.005, 0.3361, 0.0141], ["Si", 0.1674, 0.6671, 0.0567], ["Si", 0.3334, 0.0001, 0.0577], ["Si", 0.1667, 0.1669, 0.057], ["Si", 0.334, 0.5003, 0.0574], ["Si", 0.4997, 0.8329, 0.0572], ["Si", 0.5003, 0.333, 0.0575], ["Si", 0.6675, 0.667, 0.0574], ["Si", 0.8336, 0.0002, 0.0576], ["Si", 0.6671, 0.1665, 0.0573], ["Si", 0.8338, 0.5002, 0.0576], ["Si", 0.0005, 0.8337, 0.0574], ["Si", 0.001, 0.334, 0.0575], ["C", 0.1667, 0.5, 0.0718], ["C", 0.3333, 0.8333, 0.0718], ["C", 0.1667, 1.0, 0.0718], ["C", 0.3333, 0.3333, 0.0718], ["C", 0.5, 0.6667, 0.0718], ["C", 0.5, 0.1667, 0.0718], ["C", 0.6667, 0.5, 0.0718], ["C", 0.8333, 0.8333, 0.0718], ["C", 0.6667, 1.0, 0.0718], ["C", 0.8333, 0.3333, 0.0718], ["C", 0.0, 0.6667, 0.0718], ["C", 0.0, 0.1667, 0.0718], ["Si", 0.1667, 0.5, 0.1151], ["Si", 0.3333, 0.8333, 0.1151], ["Si", 0.1667, 1.0, 0.1151], ["Si", 0.3333, 0.3333, 0.1151], ["Si", 0.5, 0.6667, 0.1151], ["Si", 0.5, 0.1667, 0.1151], ["Si", 0.6667, 0.5, 0.1151], ["Si", 0.8333, 0.8333, 0.1151], ["Si", 0.6667, 1.0, 0.1151], ["Si", 0.8333, 0.3333, 0.1151], ["Si", 0.0, 0.6667, 0.1151], ["Si", 0.0, 0.1667, 0.1151], ["C", 0.1667, 0.6667, 0.1295], ["C", 0.3333, 0.0, 0.1295], ["C", 0.1667, 0.1667, 0.1295], ["C", 0.3333, 0.5, 0.1295], ["C", 0.5, 0.8333, 0.1295], ["C", 0.5, 0.3333, 0.1295], ["C", 0.6667, 0.6667, 0.1295], ["C", 0.8333, 0.0, 0.1295], ["C", 0.6667, 0.1667, 0.1295], ["C", 0.8333, 0.5, 0.1295], ["C", 0.0, 0.8333, 0.1295], ["C", 0.0, 0.3333, 0.1295], ["Si", 0.1667, 0.6667, 0.1726], ["Si", 0.3333, 0.0, 0.1726], ["Si", 0.1667, 0.1667, 0.1726], ["Si", 0.3333, 0.5, 0.1726], ["Si", 0.5, 0.8333, 0.1726], ["Si", 0.5, 0.3333, 0.1726], ["Si", 0.6667, 0.6667, 0.1726], ["Si", 0.8333, 0.0, 0.1726], ["Si", 0.6667, 0.1667, 0.1726], ["Si", 0.8333, 0.5, 0.1726], ["Si", 0.0, 0.8333, 0.1726], ["Si", 0.0, 0.3333, 0.1726], ["C", 1.0, 0.5, 0.1869], ["C", 0.1667, 0.8333, 0.1869], ["C", 0.0, 0.0, 0.1869], ["C", 0.1667, 0.3333, 0.1869], ["C", 0.3333, 0.6667, 0.1869], ["C", 0.3333, 0.1667, 0.1869], ["C", 0.5, 0.5, 0.1869], ["C", 0.6667, 0.8333, 0.1869], ["C", 0.5, 1.0, 0.1869], ["C", 0.6667, 0.3333, 0.1869], ["C", 0.8333, 0.6667, 0.1869], ["C", 0.8333, 0.1667, 0.1869], ["Si", 1.0, 0.5, 0.2301], ["Si", 0.1667, 0.8333, 0.2301], ["Si", 0.0, 0.0, 0.2301], ["Si", 0.1667, 0.3333, 0.2301], ["Si", 0.3333, 0.6667, 0.2301], ["Si", 0.3333, 0.1667, 0.2301], ["Si", 0.5, 0.5, 0.2301], ["Si", 0.6667, 0.8333, 0.2301], ["Si", 0.5, 1.0, 0.2301], ["Si", 0.6667, 0.3333, 0.2301], ["Si", 0.8333, 0.6667, 0.2301], ["Si", 0.8333, 0.1667, 0.2301], ["C", 0.1667, 0.6667, 0.2445], ["C", 0.3333, 0.0, 0.2445], ["C", 0.1667, 0.1667, 0.2445], ["C", 0.3333, 0.5, 0.2445], ["C", 0.5, 0.8333, 0.2445], ["C", 0.5, 0.3333, 0.2445], ["C", 0.6667, 0.6667, 0.2445], ["C", 0.8333, 0.0, 0.2445], ["C", 0.6667, 0.1667, 0.2445], ["C", 0.8333, 0.5, 0.2445], ["C", 0.0, 0.8333, 0.2445], ["C", 0.0, 0.3333, 0.2445], ["H", 0.1667, 0.6667, 0.269], ["H", 0.3333, 0.0, 0.269], ["H", 0.1667, 0.1667, 0.269], ["H", 0.3333, 0.5, 0.269], ["H", 0.5, 0.8333, 0.269], ["H", 0.5, 0.3333, 0.269], ["H", 0.6667, 0.6667, 0.269], ["H", 0.8333, 0.0, 0.269], ["H", 0.6667, 0.1667, 0.269], ["H", 0.8333, 0.5, 0.269], ["H", 0.0, 0.8333, 0.269], ["H", 0.0, 0.3333, 0.269], ["Hf", 0.0546, 0.564, 0.8747], ["O", 0.8438, 0.6771, 0.6634], ["O", 0.2621, 0.7171, 0.721], ["O", 0.1623, 0.8379, 0.6628], ["O", 0.687, 0.5222, 0.8473], ["Hf", 0.1994, 0.1929, 0.7385], ["O", 0.7707, 0.0173, 0.8634], ["O", 0.986, 0.4837, 0.9615], ["O", 0.8486, 0.8566, 0.9071], ["Hf", 0.4874, 0.524, 0.7078], ["O", 0.3482, 0.3653, 0.8996], ["O", 0.6839, 0.0268, 0.716], ["O", 0.8976, 0.3944, 0.9042], ["O", 0.4843, 0.9976, 0.9633], ["Hf", 0.7198, 0.1584, 0.7547], ["O", 0.0909, 0.7553, 0.8498], ["O", 0.9776, 0.4067, 0.7183], ["O", 0.1813, 0.4935, 0.904], ["O", 0.763, 0.7891, 0.7875], ["O", 0.6672, 0.5625, 0.7306], ["O", 0.1146, 0.3311, 0.8494], ["O", 0.6747, 0.2772, 0.723], ["N", 0.6464, 0.3207, 0.6652], ["Hf", 0.822, 0.3321, 0.6866], ["O", 0.6629, 0.0444, 0.9151], ["O", 0.8636, 0.1746, 0.9625], ["O", 0.3412, 0.0564, 0.829], ["O", 0.9946, 0.4992, 0.6632], ["Hf", 0.6059, 0.5797, 0.8087], ["Hf", 0.5906, 0.0615, 0.875], ["Hf", 0.0401, 0.3365, 0.8055], ["Hf", 0.375, 0.0434, 0.9337], ["O", 0.6738, 0.8443, 0.9631], ["Hf", 0.3229, 0.5003, 0.8673], ["O", 0.3742, 0.9375, 0.8876], ["Hf", 0.0226, 0.3441, 0.933], ["O", 0.5106, 0.5028, 0.9632], ["O", 0.1688, 0.3727, 0.6652], ["Hf", 0.1279, 0.677, 0.8085], ["N", 0.4157, 0.3044, 0.721], ["Hf", 0.0094, 0.8408, 0.934], ["O", 0.4908, 0.0068, 0.6636], ["Hf", 0.8485, 0.7118, 0.7567], ["O", 0.1305, 0.0747, 0.8477], ["O", 0.9814, 0.9919, 0.6637], ["Hf", 0.2149, 0.9502, 0.8655], ["O", 0.8535, 0.8492, 0.7187], ["Hf", 0.8132, 0.4861, 0.933], ["N", 0.7434, 0.5218, 0.7846], ["Hf", 0.3504, 0.6539, 0.7606], ["Hf", 0.5308, 0.349, 0.8757], ["O", 0.5391, 0.9347, 0.8356], ["N", 0.9635, 0.4747, 0.8321], ["O", 0.1639, 0.2616, 0.7834], ["O", 0.6631, 0.7448, 0.8411], ["Hf", 0.7206, 0.9292, 0.8173], ["Hf", 0.1611, 0.5123, 0.6961], ["O", 0.6809, 0.344, 0.9628], ["Hf", 0.9879, 0.1289, 0.8634], ["O", 0.2804, 0.4655, 0.7272], ["O", 0.042, 0.7662, 0.7813], ["Hf", 0.3854, 0.5237, 0.9339], ["Hf", 0.7946, 0.9938, 0.9331], ["O", 0.918, 0.1122, 0.8166], ["O", 0.3451, 0.6539, 0.9612], ["O", 0.8402, 0.1751, 0.664], ["O", 0.5074, 0.7186, 0.7243], ["O", 0.3388, 0.1638, 0.9625], ["N", 0.5883, 0.2038, 0.7811], ["Hf", 0.467, 0.1747, 0.6918], ["O", 0.9859, 0.6705, 0.9073], ["N", 0.3169, 0.8199, 0.7813], ["O", 0.6728, 0.5071, 0.9051], ["N", 0.6235, 0.2406, 0.8502], ["O", 0.1623, 0.0053, 0.7172], ["O", 0.0069, 0.1547, 0.7229], ["O", 0.1738, 0.9897, 0.9086], ["O", 0.4036, 0.3893, 0.8417], ["Hf", 0.468, 0.0072, 0.8021], ["O", 0.4995, 0.5136, 0.6639], ["Hf", 0.8475, 0.0103, 0.6971], ["O", 0.1553, 0.529, 0.7829], ["O", 0.637, 0.9793, 0.7804], ["Hf", 0.584, 0.3641, 0.7546], ["O", 0.2547, 0.0783, 0.7715], ["O", 0.0107, 0.722, 0.7255], ["O", 0.1823, 0.3562, 0.9612], ["O", 0.4143, 0.9939, 0.7206], ["Hf", 0.4739, 0.8595, 0.6974], ["Hf", 0.6917, 0.689, 0.8827], ["O", 0.2414, 0.6243, 0.8495], ["O", 0.6579, 0.8611, 0.6664], ["O", 0.336, 0.6826, 0.6658], ["Hf", 0.753, 0.3769, 0.8166], ["O", 0.8539, 0.6643, 0.9617], ["O", 0.9803, 0.1659, 0.9088], ["O", 0.4637, 0.6361, 0.793], ["O", 0.8634, 0.2995, 0.7836], ["N", 0.498, 0.6478, 0.8955], ["O", 0.4544, 0.3744, 0.7869], ["Hf", 0.2108, 0.8734, 0.7448], ["O", 0.5114, 0.1994, 0.906], ["Hf", 0.2875, 0.2062, 0.8092], ["Hf", 0.0029, 0.8283, 0.6887], ["O", 0.3264, 0.1624, 0.6619], ["O", 0.1736, 0.8559, 0.9614], ["O", 0.9801, 0.9828, 0.9617]]}, "structure_after_r2scan": {"lattice_angstrom": [[9.228, 5.328, 0.0], [-9.228, 5.328, 0.0], [0.0, 0.0, 43.766]], "sites_fractional": [["Si", 0.9963, 0.5003, 0.625], ["Si", 0.165, 0.8337, 0.6257], ["Si", 0.9954, 0.9979, 0.626], ["Si", 0.1649, 0.3379, 0.6276], ["Si", 0.3313, 0.6675, 0.6267], ["Si", 0.3281, 0.1654, 0.6251], ["Si", 0.4972, 0.5005, 0.6265], ["Si", 0.6618, 0.8353, 0.6282], ["Si", 0.4963, 1.0, 0.6254], ["Si", 0.6578, 0.3301, 0.6268], ["Si", 0.8304, 0.6655, 0.6263], ["Si", 0.8313, 0.166, 0.6256], ["C", 0.1647, 0.6662, 0.612], ["C", 0.3308, 0.9998, 0.6111], ["C", 0.1615, 0.1678, 0.6129], ["C", 0.3316, 0.5015, 0.6123], ["C", 0.4968, 0.8331, 0.6123], ["C", 0.4952, 0.3337, 0.6116], ["C", 0.6644, 0.6689, 0.6131], ["C", 0.8296, 0.999, 0.6124], ["C", 0.6644, 0.1658, 0.6118], ["C", 0.8282, 0.498, 0.6121], ["C", 0.9977, 0.8333, 0.6115], ["C", 0.9973, 0.3333, 0.6118], ["Si", 0.1665, 0.6665, 0.5687], ["Si", 0.3329, 0.9998, 0.5684], ["Si", 0.1656, 0.1671, 0.5691], ["Si", 0.333, 0.5002, 0.569], ["Si", 0.4995, 0.8329, 0.5689], ["Si", 0.4994, 0.3336, 0.5687], ["Si", 0.6663, 0.6674, 0.5693], ["Si", 0.8323, 0.9994, 0.5689], ["Si", 0.6664, 0.1665, 0.5687], ["Si", 0.832, 0.4993, 0.5688], ["Si", 0.9996, 0.8334, 0.5686], ["Si", 0.9996, 0.3331, 0.5687], ["C", 0.1667, 0.5, 0.5544], ["C", 0.3333, 0.8333, 0.5544], ["C", 0.1667, 1.0, 0.5544], ["C", 0.3333, 0.3333, 0.5544], ["C", 0.5, 0.6667, 0.5544], ["C", 0.5, 0.1667, 0.5544], ["C", 0.6667, 0.5, 0.5544], ["C", 0.8333, 0.8333, 0.5544], ["C", 0.6667, 1.0, 0.5544], ["C", 0.8333, 0.3333, 0.5544], ["C", 0.0, 0.6667, 0.5544], ["C", 0.0, 0.1667, 0.5544], ["Si", 0.1667, 0.5, 0.5111], ["Si", 0.3333, 0.8333, 0.5111], ["Si", 0.1667, 1.0, 0.5111], ["Si", 0.3333, 0.3333, 0.5111], ["Si", 0.5, 0.6667, 0.5111], ["Si", 0.5, 0.1667, 0.5111], ["Si", 0.6667, 0.5, 0.5111], ["Si", 0.8333, 0.8333, 0.5111], ["Si", 0.6667, 1.0, 0.5111], ["Si", 0.8333, 0.3333, 0.5111], ["Si", 0.0, 0.6667, 0.5111], ["Si", 0.0, 0.1667, 0.5111], ["C", 0.1667, 0.6667, 0.4967], ["C", 0.3333, 0.0, 0.4967], ["C", 0.1667, 0.1667, 0.4967], ["C", 0.3333, 0.5, 0.4967], ["C", 0.5, 0.8333, 0.4967], ["C", 0.5, 0.3333, 0.4967], ["C", 0.6667, 0.6667, 0.4967], ["C", 0.8333, 0.0, 0.4967], ["C", 0.6667, 0.1667, 0.4967], ["C", 0.8333, 0.5, 0.4967], ["C", 0.0, 0.8333, 0.4967], ["C", 0.0, 0.3333, 0.4967], ["Si", 0.1667, 0.6667, 0.4536], ["Si", 0.3333, 0.0, 0.4536], ["Si", 0.1667, 0.1667, 0.4536], ["Si", 0.3333, 0.5, 0.4536], ["Si", 0.5, 0.8333, 0.4536], ["Si", 0.5, 0.3333, 0.4536], ["Si", 0.6667, 0.6667, 0.4536], ["Si", 0.8333, 0.0, 0.4536], ["Si", 0.6667, 0.1667, 0.4536], ["Si", 0.8333, 0.5, 0.4536], ["Si", 0.0, 0.8333, 0.4536], ["Si", 0.0, 0.3333, 0.4536], ["C", 1.0, 0.5, 0.4393], ["C", 0.1667, 0.8333, 0.4393], ["C", 0.0, 0.0, 0.4393], ["C", 0.1667, 0.3333, 0.4393], ["C", 0.3333, 0.6667, 0.4393], ["C", 0.3333, 0.1667, 0.4393], ["C", 0.5, 0.5, 0.4393], ["C", 0.6667, 0.8333, 0.4393], ["C", 0.5, 1.0, 0.4393], ["C", 0.6667, 0.3333, 0.4393], ["C", 0.8333, 0.6667, 0.4393], ["C", 0.8333, 0.1667, 0.4393], ["Si", 1.0, 0.5, 0.396], ["Si", 0.1667, 0.8333, 0.396], ["Si", 0.0, 0.0, 0.396], ["Si", 0.1667, 0.3333, 0.396], ["Si", 0.3333, 0.6667, 0.396], ["Si", 0.3333, 0.1667, 0.396], ["Si", 0.5, 0.5, 0.396], ["Si", 0.6667, 0.8333, 0.396], ["Si", 0.5, 1.0, 0.396], ["Si", 0.6667, 0.3333, 0.396], ["Si", 0.8333, 0.6667, 0.396], ["Si", 0.8333, 0.1667, 0.396], ["C", 0.1667, 0.6667, 0.3816], ["C", 0.3333, 0.0, 0.3816], ["C", 0.1667, 0.1667, 0.3816], ["C", 0.3333, 0.5, 0.3816], ["C", 0.5, 0.8333, 0.3816], ["C", 0.5, 0.3333, 0.3816], ["C", 0.6667, 0.6667, 0.3816], ["C", 0.8333, 0.0, 0.3816], ["C", 0.6667, 0.1667, 0.3816], ["C", 0.8333, 0.5, 0.3816], ["C", 0.0, 0.8333, 0.3816], ["C", 0.0, 0.3333, 0.3816], ["H", 0.1667, 0.6667, 0.3572], ["H", 0.3333, 0.0, 0.3572], ["H", 0.1667, 0.1667, 0.3572], ["H", 0.3333, 0.5, 0.3572], ["H", 0.5, 0.8333, 0.3572], ["H", 0.5, 0.3333, 0.3572], ["H", 0.6667, 0.6667, 0.3572], ["H", 0.8333, 0.0, 0.3572], ["H", 0.6667, 0.1667, 0.3572], ["H", 0.8333, 0.5, 0.3572], ["H", 0.0, 0.8333, 0.3572], ["H", 0.0, 0.3333, 0.3572], ["Si", 0.999, 0.4978, 0.9995], ["Si", 0.1709, 0.8375, 0.0001], ["Si", 0.9978, 0.9988, 0.0001], ["Si", 0.1715, 0.3372, 0.9997], ["Si", 0.3357, 0.6656, 0.9985], ["Si", 0.3351, 0.1681, 0.0001], ["Si", 0.5039, 0.5003, 0.0004], ["Si", 0.6653, 0.834, 0.0008], ["Si", 0.4994, 0.9993, 0.9996], ["Si", 0.6676, 0.333, 0.9997], ["Si", 0.8363, 0.6651, 0.0008], ["Si", 0.8376, 0.1677, 0.0003], ["C", 0.1673, 0.6668, 0.0125], ["C", 0.3351, 0.0017, 0.0149], ["C", 0.1664, 0.1671, 0.0132], ["C", 0.3365, 0.5007, 0.0145], ["C", 0.4986, 0.8329, 0.0142], ["C", 0.5018, 0.3332, 0.0144], ["C", 0.6702, 0.6681, 0.014], ["C", 0.8338, 0.0006, 0.0148], ["C", 0.6689, 0.1662, 0.0133], ["C", 0.8344, 0.4988, 0.0147], ["C", 0.0019, 0.8338, 0.0142], ["C", 0.0032, 0.3346, 0.0141], ["Si", 0.1668, 0.6666, 0.0568], ["Si", 0.3336, 0.0001, 0.0576], ["Si", 0.1665, 0.1669, 0.0571], ["Si", 0.3338, 0.5001, 0.0574], ["Si", 0.4992, 0.833, 0.0573], ["Si", 0.5002, 0.3331, 0.0574], ["Si", 0.6673, 0.6669, 0.0574], ["Si", 0.8334, 0.0003, 0.0577], ["Si", 0.6669, 0.1663, 0.0571], ["Si", 0.8335, 0.4997, 0.0576], ["Si", 0.0003, 0.8334, 0.0575], ["Si", 0.0006, 0.3336, 0.0574], ["C", 0.1667, 0.5, 0.0718], ["C", 0.3333, 0.8333, 0.0718], ["C", 0.1667, 1.0, 0.0718], ["C", 0.3333, 0.3333, 0.0718], ["C", 0.5, 0.6667, 0.0718], ["C", 0.5, 0.1667, 0.0718], ["C", 0.6667, 0.5, 0.0718], ["C", 0.8333, 0.8333, 0.0718], ["C", 0.6667, 1.0, 0.0718], ["C", 0.8333, 0.3333, 0.0718], ["C", 0.0, 0.6667, 0.0718], ["C", 0.0, 0.1667, 0.0718], ["Si", 0.1667, 0.5, 0.1151], ["Si", 0.3333, 0.8333, 0.1151], ["Si", 0.1667, 1.0, 0.1151], ["Si", 0.3333, 0.3333, 0.1151], ["Si", 0.5, 0.6667, 0.1151], ["Si", 0.5, 0.1667, 0.1151], ["Si", 0.6667, 0.5, 0.1151], ["Si", 0.8333, 0.8333, 0.1151], ["Si", 0.6667, 1.0, 0.1151], ["Si", 0.8333, 0.3333, 0.1151], ["Si", 0.0, 0.6667, 0.1151], ["Si", 0.0, 0.1667, 0.1151], ["C", 0.1667, 0.6667, 0.1295], ["C", 0.3333, 0.0, 0.1295], ["C", 0.1667, 0.1667, 0.1295], ["C", 0.3333, 0.5, 0.1295], ["C", 0.5, 0.8333, 0.1295], ["C", 0.5, 0.3333, 0.1295], ["C", 0.6667, 0.6667, 0.1295], ["C", 0.8333, 0.0, 0.1295], ["C", 0.6667, 0.1667, 0.1295], ["C", 0.8333, 0.5, 0.1295], ["C", 0.0, 0.8333, 0.1295], ["C", 0.0, 0.3333, 0.1295], ["Si", 0.1667, 0.6667, 0.1726], ["Si", 0.3333, 0.0, 0.1726], ["Si", 0.1667, 0.1667, 0.1726], ["Si", 0.3333, 0.5, 0.1726], ["Si", 0.5, 0.8333, 0.1726], ["Si", 0.5, 0.3333, 0.1726], ["Si", 0.6667, 0.6667, 0.1726], ["Si", 0.8333, 0.0, 0.1726], ["Si", 0.6667, 0.1667, 0.1726], ["Si", 0.8333, 0.5, 0.1726], ["Si", 0.0, 0.8333, 0.1726], ["Si", 0.0, 0.3333, 0.1726], ["C", 1.0, 0.5, 0.1869], ["C", 0.1667, 0.8333, 0.1869], ["C", 0.0, 0.0, 0.1869], ["C", 0.1667, 0.3333, 0.1869], ["C", 0.3333, 0.6667, 0.1869], ["C", 0.3333, 0.1667, 0.1869], ["C", 0.5, 0.5, 0.1869], ["C", 0.6667, 0.8333, 0.1869], ["C", 0.5, 1.0, 0.1869], ["C", 0.6667, 0.3333, 0.1869], ["C", 0.8333, 0.6667, 0.1869], ["C", 0.8333, 0.1667, 0.1869], ["Si", 1.0, 0.5, 0.2301], ["Si", 0.1667, 0.8333, 0.2301], ["Si", 0.0, 0.0, 0.2301], ["Si", 0.1667, 0.3333, 0.2301], ["Si", 0.3333, 0.6667, 0.2301], ["Si", 0.3333, 0.1667, 0.2301], ["Si", 0.5, 0.5, 0.2301], ["Si", 0.6667, 0.8333, 0.2301], ["Si", 0.5, 1.0, 0.2301], ["Si", 0.6667, 0.3333, 0.2301], ["Si", 0.8333, 0.6667, 0.2301], ["Si", 0.8333, 0.1667, 0.2301], ["C", 0.1667, 0.6667, 0.2445], ["C", 0.3333, 0.0, 0.2445], ["C", 0.1667, 0.1667, 0.2445], ["C", 0.3333, 0.5, 0.2445], ["C", 0.5, 0.8333, 0.2445], ["C", 0.5, 0.3333, 0.2445], ["C", 0.6667, 0.6667, 0.2445], ["C", 0.8333, 0.0, 0.2445], ["C", 0.6667, 0.1667, 0.2445], ["C", 0.8333, 0.5, 0.2445], ["C", 0.0, 0.8333, 0.2445], ["C", 0.0, 0.3333, 0.2445], ["H", 0.1667, 0.6667, 0.269], ["H", 0.3333, 0.0, 0.269], ["H", 0.1667, 0.1667, 0.269], ["H", 0.3333, 0.5, 0.269], ["H", 0.5, 0.8333, 0.269], ["H", 0.5, 0.3333, 0.269], ["H", 0.6667, 0.6667, 0.269], ["H", 0.8333, 0.0, 0.269], ["H", 0.6667, 0.1667, 0.269], ["H", 0.8333, 0.5, 0.269], ["H", 0.0, 0.8333, 0.269], ["H", 0.0, 0.3333, 0.269], ["Hf", 0.0543, 0.5555, 0.8754], ["O", 0.8405, 0.6691, 0.6634], ["O", 0.2583, 0.7023, 0.7209], ["O", 0.1604, 0.832, 0.6629], ["O", 0.7011, 0.505, 0.8435], ["Hf", 0.1946, 0.1761, 0.739], ["O", 0.8014, 0.916, 0.8631], ["O", 0.9823, 0.4775, 0.9615], ["O", 0.832, 0.8311, 0.9145], ["Hf", 0.4862, 0.5073, 0.7077], ["O", 0.3359, 0.371, 0.9006], ["O", 0.6774, 0.0044, 0.717], ["O", 0.8924, 0.3887, 0.9045], ["O", 0.4861, 0.0015, 0.9623], ["Hf", 0.7223, 0.1385, 0.7553], ["O", 0.0827, 0.7396, 0.8497], ["O", 0.9778, 0.3956, 0.718], ["O", 0.1765, 0.4932, 0.9038], ["O", 0.7706, 0.767, 0.792], ["O", 0.6654, 0.5444, 0.7299], ["O", 0.1278, 0.321, 0.8495], ["O", 0.6736, 0.2566, 0.7231], ["N", 0.6437, 0.3123, 0.6657], ["Hf", 0.8217, 0.3268, 0.6868], ["O", 0.6827, 0.0335, 0.9063], ["O", 0.8579, 0.1702, 0.9621], ["O", 0.3448, 0.0292, 0.8313], ["O", 0.9935, 0.4933, 0.6632], ["Hf", 0.5938, 0.5453, 0.8079], ["Hf", 0.5595, 0.0504, 0.8768], ["Hf", 0.0405, 0.3226, 0.8071], ["Hf", 0.3603, 0.0371, 0.9351], ["O", 0.6651, 0.8461, 0.9639], ["Hf", 0.3354, 0.5025, 0.8671], ["O", 0.3534, 0.9141, 0.8916], ["Hf", 0.0204, 0.3387, 0.9322], ["O", 0.5091, 0.5023, 0.9633], ["O", 0.1654, 0.3606, 0.6647], ["Hf", 0.1325, 0.6617, 0.8093], ["N", 0.4111, 0.2867, 0.7215], ["Hf", 0.0048, 0.8341, 0.9349], ["O", 0.4889, 0.9978, 0.6633], ["Hf", 0.8472, 0.6912, 0.7571], ["O", 0.1359, 0.0646, 0.8472], ["O", 0.9787, 0.9822, 0.6641], ["Hf", 0.2051, 0.9316, 0.8664], ["O", 0.8505, 0.8357, 0.7195], ["Hf", 0.8119, 0.4854, 0.9327], ["N", 0.7403, 0.4984, 0.7826], ["Hf", 0.3447, 0.6341, 0.7587], ["Hf", 0.547, 0.3473, 0.8732], ["O", 0.5607, 0.9341, 0.8394], ["N", 0.9681, 0.4589, 0.8321], ["O", 0.1554, 0.2331, 0.7851], ["O", 0.5894, 0.6847, 0.8402], ["Hf", 0.718, 0.8927, 0.8192], ["Hf", 0.1597, 0.5001, 0.6952], ["O", 0.678, 0.3433, 0.9625], ["Hf", 0.9928, 0.113, 0.8638], ["O", 0.2744, 0.4473, 0.7265], ["O", 0.0424, 0.746, 0.7812], ["Hf", 0.3831, 0.5255, 0.9346], ["Hf", 0.7964, 0.9869, 0.9342], ["O", 0.8955, 0.1069, 0.8231], ["O", 0.3381, 0.6534, 0.9616], ["O", 0.8364, 0.1688, 0.6644], ["O", 0.5017, 0.7007, 0.7218], ["O", 0.3361, 0.1658, 0.9629], ["N", 0.5864, 0.1782, 0.7809], ["Hf", 0.4634, 0.1598, 0.6908], ["O", 0.9919, 0.6682, 0.9086], ["N", 0.3213, 0.8041, 0.7814], ["O", 0.6802, 0.5111, 0.9026], ["N", 0.627, 0.2321, 0.8504], ["O", 0.1587, 0.9908, 0.7179], ["O", 0.0007, 0.1386, 0.7239], ["O", 0.1626, 0.9852, 0.9085], ["O", 0.4128, 0.3775, 0.8424], ["Hf", 0.4772, 0.9858, 0.8032], ["O", 0.4959, 0.504, 0.6638], ["Hf", 0.8429, 0.9947, 0.6974], ["O", 0.1611, 0.5123, 0.7842], ["O", 0.6471, 0.9625, 0.7827], ["Hf", 0.5822, 0.341, 0.7536], ["O", 0.249, 0.055, 0.7722], ["O", 0.0076, 0.7076, 0.7253], ["O", 0.1772, 0.3533, 0.9615], ["O", 0.4094, 0.9783, 0.72], ["Hf", 0.4712, 0.8462, 0.6965], ["Hf", 0.688, 0.6993, 0.8818], ["O", 0.2438, 0.6223, 0.8493], ["O", 0.6561, 0.8539, 0.6659], ["O", 0.3314, 0.6739, 0.665], ["Hf", 0.7581, 0.3629, 0.816], ["O", 0.8548, 0.6593, 0.9628], ["O", 0.9772, 0.1583, 0.9083], ["O", 0.4712, 0.6064, 0.785], ["O", 0.8684, 0.2849, 0.7829], ["N", 0.4996, 0.6518, 0.8979], ["O", 0.4522, 0.3417, 0.7877], ["Hf", 0.2098, 0.8577, 0.7449], ["O", 0.4962, 0.1845, 0.9042], ["Hf", 0.2834, 0.1788, 0.8092], ["Hf", 0.0001, 0.8167, 0.6889], ["O", 0.3239, 0.1548, 0.662], ["O", 0.1754, 0.8577, 0.962], ["O", 0.9787, 0.9818, 0.9624]]}, "definitions": "The barrier for holes is the channel's valence edge less the insulator's, and that for electrons is the insulator's conduction edge less the channel's. By our own rule, the glass's valence edge passes over one filled level for every 20 anions, which in oxides usually puts it 0.2 to 0.7 eV under the highest, and with nitrogen can put it further. Its conduction edge passes over up to as many empty levels that are spread over fewer than ten atoms.", "run_times": ["r²SCAN and HSE06 on the channel's crystal (8 atoms): 8 s on 16 vCPUs (Intel Xeon).", "melt, quench and vibrations of the glass with PET-MAD, 6 runs (99 atoms): 1,754 to 2,446 s each on 4 vCPUs (AMD EPYC).", "r²SCAN relaxation of the glass in the DFT code, 6 runs (99 atoms): 129 to 827 s each on 16 vCPUs (AMD EPYC, Intel Xeon).", "levels of the glass in the DFT code, once with HSE06 and twice with dielectric-dependent PBE0, 6 runs (99 atoms): 423 to 873 s each on 16 vCPUs (AMD EPYC, Intel Xeon).", "melt and quench of the insulator on the channel with PET-MAD, 10 runs (275 atoms): 788 to 2,543 s each on 16 vCPUs (AMD EPYC, Intel Xeon).", "r²SCAN relaxation of the stack in the DFT code, 10 runs (371 atoms): 254 to 537 s each on 16 vCPUs (AMD EPYC, Intel Xeon)."]}